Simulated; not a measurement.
{"formula": "SrGeTeO6", "space_group": "P312", "property": "point defect", "of": {"defect": "interstitial Te"}, "method": {"name": "HSE06 supercell at one k-point, with the atoms held where r²SCAN left them after a search in PBEsol, and corrected for its size", "program": "VASP 6.6.1, with our DFT code for the band gap and the permittivities, and pydefect 0.10.1 for the correction", "known_error": "This sort of defect wasn't checked systematically, but donors' levels deeper than 0.1 eV were 0.3 eV from measured ones on average, and anion vacancies' 0.5 eV."}, "notes": ["Charges from +6 to 0 were calculated, in a supercell of 72 atoms whose images lie 10.2 Å apart. There, at one mean-value k-point, away from Γ, VASP relaxed 26 defect structures with PBEsol, and then, with r²SCAN, the best at each charge that the defect held. A relaxation stops, often at its first step in the second functional, once it is predicted to gain under 4 meV more in the first or 8 meV in the second, and that gain is counted. One that runs out of steps may have up to 50 meV left. The size correction (after Kumagai and Oba) uses a static permittivity of 6.9 to 10.1 by axis.", "VASP then ran HSE06 on seven of the defect's structures and on the perfect cell, with the atoms held. Those are the states that were stable in r²SCAN or might become so, and the hybrid hasn't tested any other charge. The valence-band top is the perfect cell's highest level, moved by r²SCAN's step from its k-point to the true top, and the gap of 5.1 eV is HSE06's by our DFT code. These values leave out spin–orbit coupling, which hardly changes the ground state's gap.", "Each charge's spin was chosen at a k-point that splits degenerate levels, and in PBEsol unless another came close there, so a higher one may be the true one. Only its likeliest places were calculated, so a lower one may have been missed. Only the nearest neighbours are listed, so longer bonds may be left out.", "The remaining notes are on the crystal's structure and ground state.", "The gap in r²SCAN is typically 20 to 30% too narrow, by our tests."], "caution": "Some of these results are doubtful; see the notes after them.", "values": {"host_band_gap_eV": 5.13, "stable_charges": null, "transition_levels": [{"charges": "+6/+4", "above_valence_band_eV": null, "below_conduction_band_eV": null}, {"charges": "+4/+3", "above_valence_band_eV": 2.0, "below_conduction_band_eV": 3.13}, {"charges": "+3/+2", "above_valence_band_eV": 2.09, "below_conduction_band_eV": 3.04}, {"charges": "+2/+1", "above_valence_band_eV": 3.17, "below_conduction_band_eV": 1.96}, {"charges": "+1/0", "above_valence_band_eV": 3.69, "below_conduction_band_eV": 1.44}]}, "structure": {"cell": {"a": 5.079, "c": 5.442}, "sites": [["Sr", "1a", 0, 0, 0], ["Ge", "1d", "1/3", "2/3", 0.5], ["Te", "1f", "2/3", "1/3", 0.5], ["O", "6l", 0.004, 0.3823, 0.6977]], "relaxed_in": "r²SCAN", "starting_structure": "a measured one from the Crystallography Open Database"}, "ground_state": {"method": "r²SCAN", "program": "our DFT code", "energy_above_hull_meV_per_atom": 0, "magnetic_order": "none"}, "notes_on_the_results": {"notes": ["The study in r²SCAN has these doubts. At a charge of +6, but for the move of the valence-band top to HSE06's, holes are bound hardly more deeply than in the perfect crystal, if at all, and may lie on the host. So that charge isn't counted. Whether a charge more positive than +4 is stable isn't known, since that turns on an energy that this method can't give. The hybrid ran only on its structures, so a level beside a charge of +6 isn't settled here either.", "As the Fermi level rises through the gap, the defect's charge seems to go from +6 to +4, then +3, then +2, then +1, then 0. (+6/+4) isn't settled, and came out 0.47 eV above the valence-band top and 4.66 eV below the conduction-band bottom. It takes more than one electron at once (negative U), and there the charge +5 lies 0.34 eV higher. (+4/+3) lies 2.00 eV above the valence-band top and 3.13 eV below the conduction-band bottom. (+3/+2) lies 2.09 eV above the valence-band top and 3.04 eV below the conduction-band bottom. (+2/+1) lies 3.17 eV above the valence-band top and 1.96 eV below the conduction-band bottom. (+1/0) lies 3.69 eV above the valence-band top and 1.44 eV below the conduction-band bottom. No negative state was found to be stable in the gap.", "Counting from the valence-band top, the study from r²SCAN's energies, in the same gap, has (+6/+4) at 0.49 eV; (+4/+3) at 2.02 eV; (+3/+2) at 2.24 eV; (+2/+1) at 3.08 eV; (+1/0) at 3.73 eV. Not all of that study's levels are settled.", "At a charge of +4, it has 6 O at 2.17 to 2.21 Å. At a charge of +3, with one unpaired electron and 59% of the atoms' spin on one Te, it has 6 O at 2.15 to 2.62 Å. At a charge of +2, it has 4 O at 2.16 to 2.24 Å, and one Sr atom has moved 0.8 Å away from it. At a charge of +6, it has 6 O at 1.95 Å. At a charge of +1, with one unpaired electron and 77% of the atoms' spin on one Te, it has 2 O at 2.13 Å.", "No run was made at a negative charge, since the search stops where PBEsol shows no level of the defect's own for more electrons, so such a state isn't ruled out. At a charge of +6 the correction for the cell's size is 7.9 eV. It takes the charge as a point, and hasn't been tested here at so high a charge, so what rests on that state is less sure than usual.", "The charge +3 is stable by only 0.04 eV, which is within this method's error, so it may not be stable at all. HSE06 often makes so wide a gap too narrow, by a few tenths of an eV or, in the widest, by over 2 eV, so levels may lie further from one edge or both than is given, and one just inside the true gap may be missed."]}, "run_times": {"this_property": ["Our DFT code, r²SCAN single point (9 atoms, 81 k-points): 11 s on 4 vCPUs (AMD EPYC).", "Our DFT code, HSE06 single point with band energies (9 atoms, 4×4×4 k-mesh, bands at 1 k-point): 19 s on 16 vCPUs (AMD EPYC).", "Our DFT code, r²SCAN single point with band energies (9 atoms, 6×6×6 k-mesh, bands at 4 k-points): 11 s on 4 vCPUs (AMD EPYC).", "Our DFT code, r²SCAN DFPT Γ-point phonons, permittivity and Born charges with their ground state (9 atoms, 81 k-points, further k-points of its own for the field's response): 14 s on 16 vCPUs (AMD EPYC).", "pydefect, finite-size charge corrections, 34 runs: 2 to 3 s each on 4 vCPUs, summing to 77 s.", "Its runs, timed or not, include those on the perfect crystal, and the semilocal search for the defect's structures."]}}